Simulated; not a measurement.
{"formula": "Cd2Fe3O8", "space_group": "C2", "property": "band gap", "method": {"name": "HSE06, without phonons or spin–orbit coupling", "program": "dft", "known_error": "In our tests on 44 magnetic insulators of 3d metals, HSE06 missed the measured gap, mostly an edge of absorption, by 0.7 eV on average, and was usually too wide."}, "notes": ["The least direct gap is taken within one spin.", "HSE06's band edges were sought on its k-mesh, at points where the ground state's bands lie at or near their edges, and where its own levels pointed to a narrower gap. So a place that symmetry doesn't fix is usually taken from those bands, and is only rough.", "HSE06 can hold up moments and open a false gap in a compound that is really a metal, as many with one d electron or a mixed valence are.", "Coordinates of k are in the reciprocal axes of the conventional cell.", "The remaining notes are on the crystal's structure and ground state.", "r²SCAN+U can choose the wrong magnetic order, or give one to a crystal that really has none.", "With a U, an order of the d orbitals can distort a crystal far more than it really does."], "caution": "The crystal's structure or ground state is in some doubt; see the notes after the results.", "structure": {"cell": {"a": 10.69, "b": 5.983, "c": 4.976, "beta": 108.67}, "sites": [["Cd", "4c", 0.2209, 0, 0.6589], ["Fe", "2a", 0, 0.2359, 0], ["Fe", "2a", 0, 0.7628, 0], ["Fe", "2b", 0, 0.5042, 0.5], ["O", "4c", 0.0965, 0.5153, 0.8928], ["O", "4c", 0.1043, 0.2868, 0.4072], ["O", "4c", 0.1078, 0.7144, 0.4098], ["O", "4c", 0.1103, 0.9851, 0.9644]], "relaxed_in": "r²SCAN+U (U = 2.5 eV on Fe)", "starting_structure": "a guess, made by putting other elements into another crystal's structure, and relaxing or resizing it with learned potentials"}, "values": {"band_gap_eV": 1.27, "gap_type": "between opposite spins", "valence_top_at": "zone-boundary point k = (1, 0, 0)", "conduction_bottom_at": "zone-boundary point k = (0, 0, 0.5)", "least_direct_gap_eV": 1.52, "least_direct_gap_at": "near k = (0, 0.46, 0.5)", "sizes_of_the_largest_moments_within_atomic_spheres_μB": {"Fe": 3.95, "O": 0.12}}, "ground_state": {"method": "r²SCAN+U", "program": "dft", "energy_above_hull_meV_per_atom": 86, "band_gap_eV": 0.33, "magnetic_order": "ferrimagnetic", "kind_of_order_is_decided_in_this_method": false}, "notes_on_the_results": {"notes": ["The valence top is in the minority spin, and the conduction bottom in the other.", "The remaining notes are on the crystal's structure and ground state.", "The crystal's relaxation began in space group C2/m with 13 atoms in the primitive cell, and didn't keep that symmetry.", "The magnetic order is undecided, since most of the net moment is that of Fe spins, alone or in chains or layers, on which the other spins' couplings largely cancel, and no order was obtained that differs only in that these alternate.", "Against the structure on which the magnetic orders were first compared, the lowest one's relaxation shifts atoms by up to 0.09 Å."]}, "run_times": {"this_property": ["HSE06 single point with band energies (13 atoms, 48 k-points, bands at 6 k-points, spin-polarised): 2.6 min on 16 vCPUs (Intel Xeon)."]}}